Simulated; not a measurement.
{"formula": "CrPt2Si3", "space_group": "Pmc2_1", "property": "magnetic moments under pressure", "method": {"name": "r²SCAN, from cells of slightly less and more volume with the shape and atoms relaxed, at 0 K", "program": "dft", "known_error": "In our tests of r²SCAN on three strongly magnetic metals, the net moment's fall with pressure was within 12% of the measured one in two of them, but three times too small in YFe₂, and in 29 crystals whose d ln m/d ln V was 1 or more, another meta-GGA found no magnetic order in half, and typically differed by a factor of two in the rest."}, "notes": ["The values leave out spin–orbit coupling.", "The remaining notes are on the crystal's structure and ground state.", "r²SCAN puts the magnetic metals Cr, Fe and Co too low in energy beside many of their compounds, so one that has been made can seem unstable, most of all where that element is among its competing phases.", "r²SCAN can give a metal moments that are too large, or that the real one lacks, and can choose the wrong order."], "structure": {"cell": {"a": 3.424, "b": 8.981, "c": 5.424}, "sites": [["Cr", "2a", 0, 0.1081, 0], ["Pt", "2a", 0, 0.2015, 0.4976], ["Pt", "2b", 0.5, 0.4663, 0.5014], ["Si", "2a", 0, 0.3671, 0.1558], ["Si", "2b", 0.5, 0.0482, 0.3119], ["Si", "2b", 0.5, 0.2711, 0.8221]], "relaxed_in": "r²SCAN", "starting_structure": "a guess, made by putting other elements into another crystal's structure, and relaxing or resizing it with learned potentials"}, "values": {"log_moment_slope_with_log_volume": 4.19, "hydrostatic_bulk_modulus_GPa": 190}, "ground_state": {"method": "r²SCAN", "program": "dft", "energy_above_hull_meV_per_atom": 25, "magnetic_order": "antiferromagnetic"}, "notes_on_the_results": {"notes": ["With 2% less and more volume (steps of 0.02 in ln V), and the shape and atoms relaxed, in the same magnetic order, the pressure changes by +4.00 and −3.60 GPa, which is a bulk modulus of 190 GPa. Each 1% of volume changes a by 0.38%, b by 0.30% and c by 0.32%.", "The integral of the spin density's size, which is 0.15 μB per atom, changes by −7.70% when squeezed and by +9.04% when stretched, so d ln m/d ln V is 4.19."]}, "run_times": {"this_property": ["r²SCAN relaxation in a fixed cell, 6 runs (24 atoms, 280 k-points, spin-polarised): from 87 s to 4.1 min (both of those: 3 steps) on 16 vCPUs, summing to 14 min."]}}